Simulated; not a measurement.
{"material": "amorphous N₅₀Si₅₀ at 3.029 g/cm³", "nominal_atomic_percent": {"N": 50.0, "Si": 50.0}, "how_its_cells_were_made": "Learned potentials (NEPs) cooled 6 melts of about 100 atoms (starting temperature 3900 to 4400 K) at 7.4 to 490 K/ps, at the stated density. Of several coolings of each, the amorphous one of lowest energy was annealed by the learned potential PET-MAD. The amorphous ones were 5 from NEP89 and 1 from the NEP fitted to PBEsol. VASP, in r²SCAN+rVV10 without spin, then relaxed each glass's atoms at 0 K. Springs hindered gas molecules from forming while it was hot. The density is an input. So fast a quench leaves far more dangling bonds than a real film has, and the composition may really crystallise or unmix.", "cell": "Number 6 of 6. One cell's values scatter about the glass's.", "atoms_in_the_cell": {"N": 50, "Si": 50}, "structure": {"method": "A learned potential's quench, last relaxed in r²SCAN+rVV10 by our DFT code.", "cubic_cell_side_angstrom": 10.488, "positions_angstrom": {"N": [[7.87, 5.63, 6.23], [0.08, 8.95, 1.21], [6.32, 5.59, 8.56], [6.12, 4.38, 0.26], [5.5, 2.86, 7.98], [8.97, 0.9, 1.86], [4.86, 1.29, 6.04], [2.13, 4.23, 3.37], [4.51, 3.41, 2.16], [8.67, 1.75, 6.45], [3.31, 3.82, 9.58], [5.88, 7.83, 3.21], [3.41, 6.49, 4.44], [1.18, 1.69, 2.05], [3.02, 8.82, 10.25], [7.09, 0.48, 8.31], [3.7, 8.12, 6.97], [0.91, 7.19, 7.53], [1.38, 8.38, 5.46], [9.88, 4.95, 8.33], [6.07, 5.18, 3.46], [8.04, 9.0, 2.16], [6.91, 0.73, 4.16], [8.43, 9.07, 9.74], [10.02, 9.56, 3.98], [7.49, 6.89, 0.36], [9.14, 9.32, 7.04], [0.67, 2.32, 4.91], [2.37, 9.5, 3.07], [4.3, 10.46, 8.16], [5.53, 6.5, 5.78], [0.45, 6.49, 2.91], [3.94, 3.77, 5.38], [2.38, 7.14, 1.37], [3.03, 1.7, 3.9], [6.59, 3.25, 5.42], [1.88, 0.75, 10.11], [4.9, 6.86, 0.52], [7.99, 3.08, 8.99], [10.35, 2.89, 10.41], [1.71, 9.87, 7.81], [5.93, 9.35, 0.64], [5.23, 1.67, 10.3], [10.04, 3.4, 2.65], [10.43, 6.88, 10.26], [6.52, 8.25, 7.62], [3.33, 5.51, 7.3], [3.9, 0.34, 1.67], [7.38, 3.04, 2.43], [9.99, 0.98, 8.56]], "Si": [[0.76, 1.88, 9.31], [6.44, 3.88, 9.02], [9.19, 6.18, 2.86], [6.66, 6.5, 7.1], [3.65, 0.18, 3.37], [8.42, 1.62, 8.12], [4.02, 2.96, 0.46], [9.55, 5.05, 6.58], [3.59, 3.36, 3.71], [10.09, 8.69, 10.03], [7.76, 9.34, 8.14], [3.0, 8.81, 1.62], [2.01, 8.4, 6.99], [2.45, 4.28, 6.34], [8.95, 5.99, 0.57], [2.52, 2.87, 8.22], [5.1, 9.12, 6.99], [10.1, 2.17, 1.48], [5.55, 0.5, 1.05], [0.72, 7.29, 1.45], [2.76, 10.08, 9.19], [5.14, 6.49, 4.06], [2.55, 1.4, 1.07], [5.12, 8.17, 1.67], [1.74, 5.82, 4.09], [5.56, 1.23, 8.66], [1.22, 9.58, 4.34], [7.68, 1.99, 5.07], [3.36, 1.08, 6.97], [2.85, 5.39, 8.95], [7.65, 7.96, 3.49], [0.32, 6.84, 5.78], [5.44, 0.05, 4.96], [6.07, 4.08, 2.06], [10.46, 9.86, 8.1], [3.87, 6.6, 6.16], [7.48, 8.63, 0.58], [1.9, 1.16, 5.17], [9.52, 9.8, 2.34], [1.04, 2.92, 3.3], [6.15, 6.05, 10.24], [9.18, 8.57, 5.3], [8.62, 3.97, 3.33], [7.17, 4.74, 4.85], [5.18, 2.94, 6.24], [7.32, 1.28, 2.46], [9.7, 2.88, 5.59], [3.32, 7.1, 10.4], [0.65, 6.05, 8.78], [9.26, 4.04, 9.67]]}}, "density": {"method": "It's an input.", "g_per_cm3": 3.03}, "pressure": {"method": "The static pressure at that density, in r²SCAN+rVV10 by our DFT code.", "known_error": "It was within 1.5 GPa of VASP's in 19 films. It depends on the quench, and isn't a prediction of a deposited film's stress.", "gpa": 2.5}, "thermal_conductivity": {"method": "Calculated by the harmonic theory of Allen and Feldman, in r²SCAN+rVV10 without spin, by our plane-wave PAW DFT code. That relaxed the cell's atoms again at its volume, to 0.003 eV/Å, and found its force constants by perturbation theory, at 500 eV and the k-point (¼, ¼, ¼). They were interpolated to 4×4×4 wavevectors, with the long-ranged forces of the Born charges. A mode's diffusivity sums its couplings to the others by the heat flux, and we gave that sum's delta function a Gaussian's standard deviation of 1.7 meV, which is four spacings of the lower half of the modes. The modes have Bose–Einstein statistics, and the structure is frozen at every temperature. Anharmonicity, the long free paths of sound waves, any electrons' heat and a film's interfaces are left out.", "known_error": "It failed its check, and can read far too low. For 17 films of silicon nitride, silicon and carbon at room temperature, it gave a median 0.7 of the measured value, and 0.4 to 1.0 for eight in ten. It told them apart no better than one constant does. Hydrogenated silicon came out at a third of the measured value, and a bulk diamond-like carbon at under a tenth. Three carbon films read 0.8 to 1.5 at room temperature, and 0.4 to 0.9 at 100 K.", "cautions": ["Some of these results are doubtful; see the notes after them."], "at_300_k_w_per_m_k": 1.37, "along_x_y_and_z_at_300_k_w_per_m_k": [1.46, 1.27, 1.38], "by_temperature_w_per_m_k": {"100 K": 0.532, "150 K": 0.85, "200 K": 1.08, "250 K": 1.25, "300 K": 1.37, "400 K": 1.52, "500 K": 1.61, "600 K": 1.67}, "notes_on_the_results": {"cautions": ["In this cell, halving or doubling the Gaussian changes the value at 100 K by 18%."]}}, "dielectric_response": {"method": "Perturbation theory in r²SCAN+rVV10 by our DFT code, on a shifted 2×2×2 mesh, with the ions' part from the harmonic modes at Γ. One soft mode can dominate that part in a cell.", "known_error": "These weren't checked against measurements, and defect levels in a quenched cell's gap can inflate them. In 16 cells the electronic constant was a median 7% above that of a method in VASP, and the static one 11%.", "electronic_dielectric_constant": 6.24, "static_dielectric_constant": 11.4, "mean_born_charges_e": {"N": -2.78, "Si": 2.78}}, "run_times": ["r²SCAN+rVV10 relaxation, perturbation theory with a field and Allen–Feldman sums in our DFT code (100 atoms): 581 s on 16 vCPUs (AMD EPYC)."]}